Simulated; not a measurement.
{"formula": "TlAg2AuBr6", "space_group": "P1", "property": "orbital make-up of the electronic states", "method": {"name": "r²SCAN+rVV10, with Löwdin's projections of the states", "program": "our DFT code", "known_error": "In our tests on 61 crystals, our DFT code and VASP agreed within 0.05 eV on a centre and 1 point on a share nine times in ten, but another choice of orbitals often changes a share by 10 to 60% of itself, and typically moves a centre by 0.1 eV, or by 0.3 for an early metal's d and 0.7 for a metal's p."}, "notes": ["Our DFT code projects the states on free atoms' orbitals, made orthogonal by Löwdin's method, and our own script averages over energy, so counts and shares are approximate.", "A shell's centre is the mean energy of the middle 80% of its filled states, over all its element's atoms, and its marks are the means around their 10% and 90% points. Its count includes its share of the bonds, so a formally empty shell has one too.", "Energies are from the valence-band top, and states are counted down to −12 eV, or −17 for Tl 6s, Tl 6p and Br 4p. A shell may have gaps between its marks, so its centre is a mean and needn't be a level. Weight in a distant band can pull a mark far out, and the centre too.", "The shares of the highest filled and the lowest empty state are means over any states that are degenerate with them. Those within 0.3 eV can differ, since a flatter band nearby can outweigh that state.", "The rest of the states lies in shells that aren't named, such as most elements' outer s, or in no orbital, as between the atoms. Most metals' empty p shells aren't projected on, so their neighbours' counts and shares take in part of that weight.", "These states are calculated without spin–orbit coupling, which would split Au 5d, Br 4p and Tl 6p.", "The remaining notes are on the crystal's structure and ground state.", "r²SCAN+rVV10 puts Cu's and Ag's filled d levels too high, so such a compound's gap is typically 1 to 2 eV too narrow, and can close."], "caution": "The crystal's structure or ground state is in some doubt; see the notes after the results.", "values": {"filled_shells": {"Tl 6s": {"electrons_per_atom": 2.0, "centre_eV": -4.06, "lower_mark_eV": -5.5, "upper_mark_eV": -0.9}, "Tl 6p": {"electrons_per_atom": 0.8, "centre_eV": null, "lower_mark_eV": null, "upper_mark_eV": -1.2}, "Ag 4d": {"electrons_per_atom": 9.9, "centre_eV": -2.55, "lower_mark_eV": -3.8, "upper_mark_eV": -1.0}, "Au 5d": {"electrons_per_atom": 9.2, "centre_eV": -4.43, "lower_mark_eV": -6.1, "upper_mark_eV": -2.2}, "Br 4p": {"electrons_per_atom": 5.4, "centre_eV": -2.49, "lower_mark_eV": -5.0, "upper_mark_eV": -0.7}}, "shares_within_0.3_eV_of_the_valence_band_top_percent": {"Br 4p": 62, "Ag 4d": 32, "Au 5d": 2, "Tl 6s": 1, "Tl 6p": 1, "the rest": 2}, "shares_within_0.3_eV_of_the_conduction_band_bottom_percent": {"Br 4p": 66, "Au 5d": 25, "Ag 4d": 3, "Tl 6p": 1, "the rest": 4}, "shares_of_the_highest_filled_state_percent": {"Br 4p": 64, "Ag 4d": 32, "Tl 6s": 1, "the rest": 2}, "shares_of_the_lowest_empty_state_percent": {"Br 4p": 61, "Au 5d": 26, "Tl 6p": 4, "Ag 4d": 3, "the rest": 6}}, "structure": {"cell": {"a": 6.629, "b": 6.973, "c": 7.764, "alpha": 85.19, "beta": 71.78, "gamma": 63.3}, "sites": [["Tl", "1a", 0, 0, 0], ["Ag", "1a", 0.5631, 0.3058, 0.8061], ["Ag", "1a", 0.5033, 0.7463, 0.237], ["Au", "1a", 0.949, 0.6218, 0.5512], ["Br", "1a", 0.1499, 0.837, 0.578], ["Br", "1a", 0.1595, 0.346, 0.7348], ["Br", "1a", 0.5476, 0.9184, 0.9164], ["Br", "1a", 0.4411, 0.4239, 0.1497], ["Br", "1a", 0.7081, 0.9125, 0.3897], ["Br", "1a", 0.7838, 0.3916, 0.4874]], "relaxed_in": "r²SCAN+rVV10", "starting_structure": "a calculated one from the Alexandria database"}, "ground_state": {"method": "r²SCAN+rVV10", "program": "our DFT code", "energy_above_hull_meV_per_atom": 71, "magnetic_order": "none"}, "notes_on_the_results": {"notes": ["Part of Tl 6p lies far down, among the s bands, which pull its lower mark down to −14.9 eV, and can pull its centre too, which comes out at −4.48 eV, so neither is given as a value.", "The remaining notes are on the crystal's structure and ground state.", "The crystal's relaxation moved far from the starting structure."]}, "run_times": {"this_property": ["Our DFT code, r²SCAN+rVV10 single point with density of states (10 atoms, 100 k-points, 720-point k-mesh for the density of states): 1.7 min on 16 vCPUs (Intel Xeon)."]}}